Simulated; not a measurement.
{"formula": "CrVI4", "space_group": "P-1", "property": "band gap", "method": {"name": "HSE06, without phonons or spin–orbit coupling, but for the values that name the coupling", "program": "dft", "known_error": "In our tests on 44 magnetic insulators of 3d metals, HSE06 missed the measured gap, mostly an edge of absorption, by 0.7 eV on average, and was usually too wide."}, "notes": ["Whether the gap is direct is judged in the zone of the magnetic cell, which is twice as large as the crystal's primitive cell and folds its bands.", "HSE06 can hold up moments and open a false gap in a compound that is really a metal, as many with one d electron or a mixed valence are.", "That is with the moments along c, and is only an estimate, since a magnet's band edges may be other states in the two methods.", "The remaining notes are on the crystal's structure and ground state.", "r²SCAN+U+rVV10 can choose the wrong magnetic order, or give one to a crystal that really has none.", "With a U, an order of the d orbitals can distort a crystal far more than it really does."], "caution": "The crystal's structure or ground state is in some doubt; see the notes after the results.", "structure": {"cell": {"a": 7.827, "b": 8.042, "c": 8.125, "alpha": 104.77, "beta": 117.05, "gamma": 105.05}, "sites": [["Cr", "2i", 0.2494, 0.2482, 0.2491], ["V", "2i", 0.2511, 0.7524, 0.2513], ["I", "2i", 0.0253, 0.0697, 0.7784], ["I", "2i", 0.0431, 0.5932, 0.8113], ["I", "2i", 0.4548, 0.906, 0.6907], ["I", "2i", 0.4772, 0.4307, 0.7211]], "relaxed_in": "r²SCAN+U+rVV10 (U = 1 eV on Cr and 1 eV on V)", "starting_structure": "a calculated one from the Alexandria database"}, "values": {"band_gap_eV": 2.17, "gap_type": "indirect", "least_direct_gap_eV": 2.21, "band_gap_with_spin_orbit_eV": 2.16, "sizes_of_the_largest_moments_within_atomic_spheres_μB": {"Cr": 3.72, "V": 2.69}}, "ground_state": {"method": "r²SCAN+U+rVV10", "program": "dft", "energy_above_hull_meV_per_atom": 9, "band_gap_eV": 0.9, "band_gap_with_spin_orbit_eV": 0.89, "magnetic_order": "antiferromagnetic", "kind_of_order_is_decided_in_this_method": false}, "notes_on_the_results": {"notes": ["The gap with spin–orbit coupling is HSE06's, less the 0.01 eV that the coupling takes from the gap in r²SCAN+U+rVV10 on this structure.", "The remaining notes are on the crystal's structure and ground state.", "The crystal's relaxation began in space group C2/m with 6 atoms in the primitive cell, and didn't keep that symmetry.", "The magnetic order is undecided, since the lowest states are too close to rank with confidence.", "The gap depends on the order: in r²SCAN+U+rVV10 and on the same k-points, another state, with a net moment of 7.0 μB per formula unit, has a gap that is 0.45 eV narrower.", "Against the structure on which the magnetic orders were first compared, the lowest one's relaxation strains the crystal by up to 2.9% and shifts atoms by up to 0.12 Å."]}, "run_times": {"this_property": ["HSE06 single point with band energies (24 atoms, 12 k-points, bands at 6 k-points, spin-polarised): 3.4 min on 32 vCPUs (Intel Xeon)."]}}